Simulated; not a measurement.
{"formula": "VFe2Ir", "space_group": "P4/mmm", "property": "optical response and colour of a metal", "method": {"name": "r²SCAN", "program": "dft", "known_error": "In our tests on 21 metals, its reflectance near 633 nm missed the measured one by 4 percentage points in the median, but by 19 to 28 in copper, TiN and AuAl₂, and in an earlier test by 38 in VN."}, "notes": ["The spectrum is that of independent particles, without local fields or spin–orbit coupling. The free electrons' damping isn't calculated, but taken as 0.1 eV. The transitions between bands are smeared by 0.1 eV, and their lifetimes, which would smooth peaks and dips, are left out.", "A reflectance is a flat surface's at normal incidence, and the colour is that of its mirror reflection in daylight. They and ε are means over polarisations. The film is free-standing and has that mean ε, and the sunlight is AM1.5G. The sphere is far smaller than the wavelength, and a value for a range is a mean over photon energy.", "These are the figures of the magnetic order that is given, and can change much with that order. The plasma energy and colour can be far off if the moments are false.", "The lowest plasmon is taken as the first energy at which ε₁ rises through zero with an ε₂ under 2, or under 5 if that zero is sharp. The strongest peak of energy loss can lie far higher. Over 8 eV ε₁ often grazes zero, so the plasmon can be many eV wide, and another zero could have counted. Its energy hasn't been tested against measurement.", "The remaining notes are on the crystal's structure and ground state.", "r²SCAN puts the magnetic metals Cr, Fe and Co too low in energy beside many of their compounds, so one that has been made can seem unstable, most of all where that element is among its competing phases.", "r²SCAN can give a metal moments that are too large, or that the real one lacks, and can choose the wrong order."], "values": {"unscreened_plasma_energy_of_free_electrons_eV": 4.9, "least_unscreened_plasma_energy_over_polarisations_eV": 4.84, "polarisation_of_plasmon_and_onset": "none, as they are those of the mean ε", "lowest_plasmon_eV": 21.1, "interband_onset_eV": null, "reflectance_percent": {"450 nm": 64, "550 nm": 68, "633 nm": 66, "650 nm": 64}, "permittivity_at_633_nm": {"ε1": 13, "ε2": 54}, "interband_ε2": {"0.5 eV": 44, "0.75 eV": 33, "1 eV": 27, "1.25 eV": 25, "1.5 eV": 30, "2 eV": 55, "3 eV": 25, "5 eV": 7.7}, "colour_CIELAB": {"L*": 86, "a*": -1, "b*": 3, "C*": 3}, "sunlight_absorbed_by_an_opaque_piece_percent": 37, "daylight_through_a_10_nm_film_percent": 9, "width_of_hyperbolic_range_eV": 0.0, "absorption_of_a_small_sphere_in_water_um2_per_um3": {"400 to 700 nm": 7.7, "700 to 1350 nm": 3.4}, "mean_interband_ε2_from_800_to_2500_nm": 30}, "structure": {"cell": {"a": 3.707, "c": 3.738}, "sites": [["V", "1a", 0, 0, 0], ["Fe", "2e", 0, 0.5, 0.5], ["Ir", "1c", 0.5, 0.5, 0]], "relaxed_in": "r²SCAN", "starting_structure": "a calculated one from the Alexandria database"}, "ground_state": {"method": "r²SCAN", "program": "dft", "energy_above_hull_meV_per_atom": 76, "magnetic_order": "ferrimagnetic"}, "notes_on_the_results": {"notes": ["The free electrons' plasma energy is 4.90 eV (4.8 across c and 5.0 along c). The mean ε₁ first rises through zero at 0.97 eV, but with an ε₂ of 30 that is too damped to count as a plasmon. The lowest zero that is sharp, or has little loss, is the plasmon at 21.10 eV.", "Up to 8 eV, the mean ε₂ of the transitions between bands has a local peak of 55 at 2.0 eV. It is already over 1 at 0.3 eV, the lowest energy that is looked at, so no onset is given. A clear window, in which it stays under 1 just above the plasmon, is looked for only where the plasmon lies under 5 eV.", "The absorption of a small sphere of it in water has no strong, clear peak between 0.5 and 5 eV, but rises to 65 μm² per μm³ by 5 eV. The sphere's plasmon needs ε₁ near −3.5 and a small ε₂.", "From 0.94 eV to 0.99 eV, ε₁ is negative for one polarisation and positive for another. But to count as hyperbolic it has to be larger in size than ε₂ in both, and no such range is 0.05 eV wide. Within that stretch it comes nearest at 0.98 eV, where ε is 1.6 + 33i across c and −1.4 + 24i along c."]}, "run_times": {"this_property": ["r²SCAN single point with independent-particle optics (4 atoms, 3,888 k-points, 972-point k-mesh for the optics, 70 bands, k·p interpolation between the k-points, spin-polarised): 75 s on 4 vCPUs (AMD EPYC)."]}}